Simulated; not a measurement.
{"series": "Ions by the loss of I from CFₙI, in the gas", "what_changes": "the number of F ligands, n", "about": "These values are gathered from the members' own records, and the series may have further members that aren't given here. A pair of members is compared in the methods that have both. The methods disagree on it if two put it in opposite orders, each by more than any stated margin, and it's otherwise too close to tell if one is within that margin. Signs are counted likewise. A percentage is null where the mean size is within the margin. Agreement between methods doesn't show that they're right.", "quantities": [{"quantity": "the threshold at 0 K of dissociative attachment, with the electron on what is lost, in eV", "methods_and_checks": ["A threshold is the least energy that an electron has to bring for the parts at rest, with no barrier or resonance calculated, and a negative one means that the step gives out energy. Single points in PySCF, in a triple-zeta basis with diffuse functions (quadruple zeta for CCSD(T)), on ωB97X-D3(BJ) structures, with a shared spin–orbit shift and, unless the value is vertical, zero-point energy. A member may never have been made. Each ion has the lowest form that any start reached. Other isomers weren't searched for, and may lie lower. Thresholds of attachment aren't checked against measurements."], "members": [{"member": "e⁻ + CI → C + I⁻", "ωB97M-V": -0.37, "PBE0-D3(BJ)": -0.1, "r²SCAN-D4": -0.12, "B2GP-PLYP-D3(BJ)": -0.33, "CCSD(T)": -0.3}, {"member": "e⁻ + CFI → CF + I⁻", "ωB97M-V": -1.07, "PBE0-D3(BJ)": -0.94, "r²SCAN-D4": -0.9, "B2GP-PLYP-D3(BJ)": -1.08, "CCSD(T)": -1.04}, {"member": "e⁻ + CF2I → CF2 + I⁻", "ωB97M-V": -2.3, "PBE0-D3(BJ)": -1.87, "r²SCAN-D4": -1.83, "B2GP-PLYP-D3(BJ)": -2.09, "CCSD(T)": -2.27}, {"member": "e⁻ + CF3I → CF3 + I⁻", "ωB97M-V": -0.66, "PBE0-D3(BJ)": -0.75, "r²SCAN-D4": -0.82, "B2GP-PLYP-D3(BJ)": -0.75, "CCSD(T)": -0.7}], "agreement": {"margin": 0.05, "all methods": {"on_each_member's_sign": {"agree": 4, "disagree": 0}, "on_each_pair's_order": {"agree": 6, "disagree": 0}}, "PBE0-D3(BJ) against ωB97M-V": {"on_each_member's_sign": {"agree": 4, "disagree": 0}, "on_each_pair's_order": {"agree": 6, "disagree": 0}, "mean_difference": 0.185, "mean_absolute_difference_as_percent_of_the_mean_size": 20.9, "mean_absolute_difference_in_changes_between_members_as_percent_of_their_mean_size": 27.4}, "r²SCAN-D4 against ωB97M-V": {"on_each_member's_sign": {"agree": 4, "disagree": 0}, "on_each_pair's_order": {"agree": 6, "disagree": 0}, "mean_difference": 0.182, "mean_absolute_difference_as_percent_of_the_mean_size": 23.9, "mean_absolute_difference_in_changes_between_members_as_percent_of_their_mean_size": 31.8}, "B2GP-PLYP-D3(BJ) against ωB97M-V": {"on_each_member's_sign": {"agree": 4, "disagree": 0}, "on_each_pair's_order": {"agree": 6, "disagree": 0}, "mean_difference": 0.0375, "mean_absolute_difference_as_percent_of_the_mean_size": 8.0, "mean_absolute_difference_in_changes_between_members_as_percent_of_their_mean_size": 15.3}, "CCSD(T) against ωB97M-V": {"on_each_member's_sign": {"agree": 4, "disagree": 0}, "on_each_pair's_order": {"agree": 6, "disagree": 0}, "mean_difference": 0.0225, "mean_absolute_difference_as_percent_of_the_mean_size": 3.9, "mean_absolute_difference_in_changes_between_members_as_percent_of_their_mean_size": 5.3}}}, {"quantity": "the threshold at 0 K of dissociative ionisation, in eV", "methods_and_checks": ["A threshold is the least energy that an electron has to bring for the parts at rest, with no barrier or resonance calculated, and a negative one means that the step gives out energy. Single points in PySCF, in a triple-zeta basis with diffuse functions (quadruple zeta for CCSD(T)), on ωB97X-D3(BJ) structures, with a shared spin–orbit shift and, unless the value is vertical, zero-point energy. A member may never have been made. Each ion has the lowest form that any start reached. Other isomers weren't searched for, and may lie lower. The check that follows covers only the members that are marked as within it. On 16 measured thresholds of dissociative ionisation (of halomethanes, three hydrides and three carbonyls), ωB97M-V is off by a mean of 0.25 eV (2.1%), which passes the limit of 3% that was set beforehand, as do its trends."], "members": [{"member": "e⁻ + CI → C⁺ + I + 2 e⁻", "ωB97M-V": 13.86, "PBE0-D3(BJ)": 14.38, "r²SCAN-D4": 14.55, "B2GP-PLYP-D3(BJ)": 13.91, "CCSD(T)": 13.84}, {"member": "e⁻ + CFI → CF⁺ + I + 2 e⁻", "note": "It's within the check.", "ωB97M-V": 10.95, "PBE0-D3(BJ)": 11.42, "r²SCAN-D4": 11.55, "B2GP-PLYP-D3(BJ)": 11.07, "CCSD(T)": 10.97}, {"member": "e⁻ + CF2I → CF2⁺ + I + 2 e⁻", "ωB97M-V": 12.02, "PBE0-D3(BJ)": 12.23, "r²SCAN-D4": 12.2, "B2GP-PLYP-D3(BJ)": 12.07, "CCSD(T)": 12.08}, {"member": "e⁻ + CF3I → CF3⁺ + I + 2 e⁻", "note": "It's within the check.", "ωB97M-V": 11.18, "PBE0-D3(BJ)": 11.3, "r²SCAN-D4": 11.3, "B2GP-PLYP-D3(BJ)": 11.24, "CCSD(T)": 11.28}], "agreement": {"margin": 0.05, "all methods": {"on_each_member's_sign": {"agree": 4, "disagree": 0}, "on_each_pair's_order": {"agree": 5, "disagree": 1}}, "PBE0-D3(BJ) against ωB97M-V": {"on_each_member's_sign": {"agree": 4, "disagree": 0}, "on_each_pair's_order": {"agree": 5, "disagree": 1}, "mean_difference": 0.33, "mean_absolute_difference_as_percent_of_the_mean_size": 2.7, "mean_absolute_difference_in_changes_between_members_as_percent_of_their_mean_size": 15.3}, "r²SCAN-D4 against ωB97M-V": {"on_each_member's_sign": {"agree": 4, "disagree": 0}, "on_each_pair's_order": {"agree": 5, "disagree": 1}, "mean_difference": 0.398, "mean_absolute_difference_as_percent_of_the_mean_size": 3.3, "mean_absolute_difference_in_changes_between_members_as_percent_of_their_mean_size": 22.3}, "B2GP-PLYP-D3(BJ) against ωB97M-V": {"on_each_member's_sign": {"agree": 4, "disagree": 0}, "on_each_pair's_order": {"agree": 6, "disagree": 0}, "mean_difference": 0.07, "mean_absolute_difference_as_percent_of_the_mean_size": 0.6, "mean_absolute_difference_in_changes_between_members_as_percent_of_their_mean_size": 2.3}, "CCSD(T) against ωB97M-V": {"on_each_member's_sign": {"agree": 4, "disagree": 0}, "on_each_pair's_order": {"agree": 6, "disagree": 0}, "mean_difference": 0.04, "mean_absolute_difference_as_percent_of_the_mean_size": 0.4, "mean_absolute_difference_in_changes_between_members_as_percent_of_their_mean_size": 4.2}}}, {"quantity": "the threshold at 0 K of dissociative attachment, with the electron on what remains, in eV", "methods_and_checks": ["A threshold is the least energy that an electron has to bring for the parts at rest, with no barrier or resonance calculated, and a negative one means that the step gives out energy. Single points in PySCF, in a triple-zeta basis with diffuse functions (quadruple zeta for CCSD(T)), on ωB97X-D3(BJ) structures, with a shared spin–orbit shift and, unless the value is vertical, zero-point energy. A member may never have been made. Each ion has the lowest form that any start reached. Other isomers weren't searched for, and may lie lower. Thresholds of attachment aren't checked against measurements."], "members": [{"member": "e⁻ + CI → C⁻ + I", "ωB97M-V": 1.23, "PBE0-D3(BJ)": 1.46, "r²SCAN-D4": 1.4, "B2GP-PLYP-D3(BJ)": 1.41, "CCSD(T)": 1.4}, {"member": "e⁻ + CFI → CF⁻ + I", "ωB97M-V": 1.4, "PBE0-D3(BJ)": 1.45, "r²SCAN-D4": 1.4, "B2GP-PLYP-D3(BJ)": 1.39, "CCSD(T)": 1.48}, {"member": "e⁻ + CF2I → CF2⁻ + I", "ωB97M-V": 0.48, "PBE0-D3(BJ)": 0.78, "r²SCAN-D4": 0.75, "B2GP-PLYP-D3(BJ)": 0.58, "CCSD(T)": 0.53}, {"member": "e⁻ + CF3I → CF3⁻ + I", "ωB97M-V": 0.43, "PBE0-D3(BJ)": 0.72, "r²SCAN-D4": 0.68, "B2GP-PLYP-D3(BJ)": 0.51, "CCSD(T)": 0.48}], "agreement": {"margin": 0.05, "all methods": {"on_each_member's_sign": {"agree": 4, "disagree": 0}, "on_each_pair's_order": {"agree": 4, "disagree": 0, "too_close_to_tell": 2}}, "PBE0-D3(BJ) against ωB97M-V": {"on_each_member's_sign": {"agree": 4, "disagree": 0}, "on_each_pair's_order": {"agree": 4, "disagree": 0, "too_close_to_tell": 2}, "mean_difference": 0.218, "mean_absolute_difference_as_percent_of_the_mean_size": 24.6, "mean_absolute_difference_in_changes_between_members_as_percent_of_their_mean_size": 22.1}, "r²SCAN-D4 against ωB97M-V": {"on_each_member's_sign": {"agree": 4, "disagree": 0}, "on_each_pair's_order": {"agree": 4, "disagree": 0, "too_close_to_tell": 2}, "mean_difference": 0.172, "mean_absolute_difference_as_percent_of_the_mean_size": 19.5, "mean_absolute_difference_in_changes_between_members_as_percent_of_their_mean_size": 24.3}, "B2GP-PLYP-D3(BJ) against ωB97M-V": {"on_each_member's_sign": {"agree": 4, "disagree": 0}, "on_each_pair's_order": {"agree": 4, "disagree": 0, "too_close_to_tell": 2}, "mean_difference": 0.0875, "mean_absolute_difference_as_percent_of_the_mean_size": 10.5, "mean_absolute_difference_in_changes_between_members_as_percent_of_their_mean_size": 16.1}, "CCSD(T) against ωB97M-V": {"on_each_member's_sign": {"agree": 4, "disagree": 0}, "on_each_pair's_order": {"agree": 5, "disagree": 0, "too_close_to_tell": 1}, "mean_difference": 0.0875, "mean_absolute_difference_as_percent_of_the_mean_size": 9.9, "mean_absolute_difference_in_changes_between_members_as_percent_of_their_mean_size": 10.7}}}]}